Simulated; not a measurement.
{"material": "amorphous SiO₂/largely crystalline HfO₂ with an oxide layer of 75% Zr and 25% Sr", "family": "dipole layers between amorphous silica and largely crystalline hafnia", "design": {"dopant": "Sr", "codopant": "Zr", "share": 75}, "added_cations_1e14_per_cm2": {"Sr": 1.81, "Zr": 5.44}, "method": "Learned potentials made this structure. NEP89 quenched the two films, and PET-MAD relaxed them, and then, with every mass set to 25 u, melted the middle of the stack at 5000 K, held it at 3200 K for 4.5 ps, cooled it to 1400 K in 9 ps and then to 100 K, and relaxed it. r²SCAN at 500 eV (PAW, Γ point, dipole correction) then relaxed it for up to 12 steps, towards 0.12 eV/Å. Atoms tagged 0 stayed where the potentials put them, and those tagged 2 moved as one body. The undoped stacks' and crystalline oxides' values were calculated beforehand in the DFT code, with the same PAW files. A threshold shift is the vacuum step of a blank, which is the same stack with a layer of HfO₂, less this stack's.", "check_against_measurements": "This method missed its check: for six elements, differences between mean shifts were 0.32 V off, where 0.25 was allowed and predicting no change gives 0.44. That supports a large change's direction, and not its size. The other quantities are unchecked. Measured with Sr alone, in other stacks: the most negative of five caps of unknown dose (Kirsch et al., Applied Physics Letters, 2008), whose shifts were 0.25 to 0.6 V in size (Sivasubramani et al., VLSI Symposium 2007). No measured shift was compared for Zr.", "limits": "There is no silicon channel, gate metal or fixed charge, and the layer was put at the interface by hand. The potentials have no explicit long-range electrostatics. PET-MAD's energies favour large dipoles more than r²SCAN's do, so it probably exaggerates differences between layers. The slab's free faces can set its gap. The melt's height is fixed by an assumed volume for each oxide, which the added thickness mostly repeats.", "note": "This is one small glass. Its step scatters from glass to glass by 0.6 to 1.2 V, depending on the layer, so only the mean of many is a prediction. A state's shares are as the DFT code divides it among the atoms, and another division would give other shares.", "zero_of_the_shifts": "The blank only adds HfO₂ to HfO₂, which should shift nothing, yet its vacuum step lies 0.26 ± 0.05 V from that of the stack with no layer, for an unknown cause. So the zero of these shifts is unsure by about that much, and those from the blank were mostly more negative than the measured ones.", "threshold_shift_of_all_cells_V": {"mean": -0.429, "standard_error": 0.064, "cells": 127, "mean_from_the_stack_with_no_layer": -0.161}, "r2SCAN": {"vacuum_step_hafnia_less_silica_eV": -1.602, "slab_gap_eV": 2.714, "highest_filled_state_shares": {"O": 0.95, "Si": 0.03, "Hf": 0.0, "Sr": 0.02, "Zr": 0.0}, "lowest_empty_state_shares": {"O": 0.36, "Si": 0.01, "Hf": 0.1, "Sr": 0.01, "Zr": 0.53}, "threshold_shift_V": 0.548, "largest_force_left_eV_per_angstrom": 0.09, "dopants": {"Sr": {"effective_coordination_number": 4.57, "oxygen_bond_angstrom": 2.518, "share_of_its_oxygens_on_Si": 0.44, "share_of_its_oxygens_on_Hf": 0.44}, "Zr": {"effective_coordination_number": 5.36, "oxygen_bond_angstrom": 2.078, "share_of_its_oxygens_on_Si": 0.52, "share_of_its_oxygens_on_Hf": 0.48}}, "Si_O_Si_bridges": 40, "oxygens_on_one_Si": 16, "O_O_bonds": 0}, "structure_from_the_learned_potentials": {"cell_angstrom": [10.5, 10.5, 29.0], "elements": "O Si O O O Si Si Si Si O O Si O O Si O O Si O O O Si O O O O O Si Si Si O O O O O Si O Si O Si O O O Si Si O O O Si Si O O Si O Si O O O O O O Si O O Si O O O O O O Si Hf O O Hf O Hf O Hf O O Hf O Hf O O O O O Hf Hf Hf O O Hf O O O Hf O Hf O Hf O O O O Hf Hf Hf Hf O Hf O O O Hf O O O O O Hf O Hf O O O O Hf O O O O Hf O O O O O Hf O O O O O O Sr O O Zr Zr Zr Zr O Sr O Zr O Zr O O O O O", "tags": "0001011010000111101011011110001101000101110000011001111010000110010101112222112111222211111122212211222211112211122221122121221111122111212222111111111111111111111111", "positions_angstrom": [[9.705, 2.914, 5.21], [5.353, 4.503, 6.621], [2.316, 9.972, 5.735], [6.39, 2.811, 10.038], [0.91, 6.389, 7.551], [6.433, 6.565, 11.347], [4.992, 9.341, 11.229], [0.956, 6.766, 5.951], [0.692, 4.852, 13.538], [6.154, 0.969, 7.816], [7.594, 1.298, 5.648], [10.492, 2.656, 8.36], [0.578, 3.699, 7.265], [9.489, 8.554, 9.222], [6.02, 3.255, 14.673], [1.921, 7.143, 10.141], [0.994, 9.556, 10.5], [9.18, 1.547, 5.987], [5.546, 10.146, 9.939], [6.654, 5.392, 6.242], [0.389, 4.636, 11.947], [2.039, 8.493, 11.059], [1.204, 1.643, 8.738], [8.529, 9.652, 12.001], [6.664, 6.107, 12.888], [7.521, 3.34, 14.009], [9.774, 5.994, 9.797], [7.882, 5.614, 7.247], [3.874, 9.891, 6.271], [2.011, 6.292, 8.736], [0.507, 6.433, 13.829], [5.96, 5.183, 10.608], [5.508, 2.968, 6.104], [2.363, 2.676, 11.042], [10.183, 0.298, 5.637], [0.75, 9.684, 6.2], [4.953, 0.424, 5.569], [8.729, 7.188, 9.359], [9.308, 1.839, 7.585], [2.516, 2.734, 9.486], [9.546, 0.493, 9.913], [5.926, 2.128, 15.823], [0.666, 5.363, 5.128], [6.073, 1.426, 6.251], [3.725, 6.947, 6.434], [9.153, 5.271, 6.402], [5.13, 4.514, 8.242], [2.28, 4.549, 9.095], [9.798, 4.633, 10.722], [10.303, 4.247, 5.944], [4.221, 5.457, 5.976], [10.003, 3.396, 9.713], [10.493, 9.802, 9.268], [10.342, 1.076, 12.511], [6.301, 4.215, 9.284], [3.804, 10.355, 7.835], [8.388, 4.461, 11.482], [2.442, 7.147, 5.498], [4.506, 8.368, 6.196], [0.769, 9.697, 7.833], [0.193, 8.203, 5.734], [1.417, 7.716, 14.11], [5.579, 10.123, 12.513], [7.91, 7.113, 7.897], [4.909, 0.551, 8.785], [2.076, 4.325, 14.132], [7.689, 4.542, 8.468], [3.952, 1.927, 9.133], [3.37, 6.848, 8.03], [3.405, 9.343, 11.05], [7.684, 7.205, 10.587], [9.181, 0.575, 11.493], [0.92, 6.506, 23.433], [0.912, 2.504, 21.865], [0.92, 5.029, 22.049], [4.418, 1.252, 23.446], [7.895, 3.847, 17.987], [9.587, 10.299, 18.702], [2.67, 5.355, 23.866], [0.807, 4.553, 19.538], [9.299, 10.146, 16.595], [6.086, 9.73, 16.638], [6.168, 3.915, 22.339], [6.17, 0.104, 23.872], [0.916, 1.249, 23.445], [7.916, 10.282, 22.051], [7.72, 0.899, 18.43], [2.582, 3.759, 20.181], [0.422, 8.553, 17.882], [7.928, 0.512, 14.448], [9.466, 7.764, 16.396], [4.34, 2.977, 19.644], [7.919, 6.505, 23.436], [4.415, 7.752, 21.858], [0.918, 10.284, 22.044], [9.423, 4.311, 16.513], [2.667, 2.546, 23.82], [7.913, 2.505, 21.86], [4.543, 4.172, 18.026], [8.153, 2.539, 19.733], [6.171, 7.795, 23.813], [7.918, 1.253, 23.444], [4.419, 10.28, 22.057], [2.668, 3.913, 22.344], [9.555, 3.854, 20.256], [6.492, 8.863, 20.068], [2.747, 7.47, 15.061], [5.454, 6.952, 16.628], [6.168, 9.167, 22.341], [9.667, 9.17, 22.33], [2.837, 10.259, 18.444], [6.285, 5.015, 17.577], [9.626, 1.227, 19.977], [4.419, 6.5, 23.441], [2.662, 7.798, 23.811], [9.661, 2.549, 23.822], [7.914, 7.755, 21.851], [0.973, 7.723, 19.634], [1.913, 6.147, 18.953], [9.669, 5.36, 23.863], [4.418, 5.029, 22.05], [0.488, 3.886, 17.724], [9.669, 7.8, 23.801], [6.054, 8.394, 18.243], [4.415, 2.501, 21.86], [2.667, 9.166, 22.336], [2.347, 9.198, 20.058], [7.958, 5.876, 16.322], [6.585, 6.411, 18.991], [5.569, 8.249, 14.348], [8.202, 7.281, 19.911], [9.67, 0.105, 23.861], [6.168, 5.353, 23.864], [9.918, 6.295, 19.721], [4.038, 1.193, 18.923], [6.635, 6.584, 14.835], [2.664, 0.103, 23.864], [8.139, 7.992, 14.77], [7.918, 5.032, 22.048], [0.92, 7.754, 21.847], [6.165, 2.546, 23.815], [9.666, 3.917, 22.344], [6.237, 3.426, 20.151], [9.624, 8.876, 20.19], [9.999, 4.099, 14.436], [8.208, 8.23, 18.036], [0.451, 8.705, 15.008], [0.709, 1.517, 14.834], [2.71, 2.167, 13.142], [5.173, 3.05, 13.301], [0.987, 0.567, 18.01], [7.249, 9.473, 13.472], [6.846, 3.313, 11.921], [9.319, 2.118, 13.981], [0.777, 0.034, 16.013], [5.356, 7.759, 11.319], [2.466, 5.302, 16.506], [8.908, 2.34, 16.058], [4.257, 8.658, 15.842], [1.815, 8.278, 12.66], [7.394, 0.89, 16.45], [5.752, 4.694, 15.435], [8.063, 1.713, 11.975], [2.846, 10.152, 16.234], [4.049, 8.657, 17.956], [0.004, 6.112, 16.458]]}, "structure_after_r2SCAN": {"cell_angstrom": [10.5, 10.5, 29.0], "elements": "O Si O O O Si Si Si Si O O Si O O Si O O Si O O O Si O O O O O Si Si Si O O O O O Si O Si O Si O O O Si Si O O O Si Si O O Si O Si O O O O O O Si O O Si O O O O O O Si Hf O O Hf O Hf O Hf O O Hf O Hf O O O O O Hf Hf Hf O O Hf O O O Hf O Hf O Hf O O O O Hf Hf Hf Hf O Hf O O O Hf O O O O O Hf O Hf O O O O Hf O O O O Hf O O O O O Hf O O O O O O Sr O O Zr Zr Zr Zr O Sr O Zr O Zr O O O O O", "tags": "0001011010000111101011011110001101000101110000011001111010000110010101112222112111222211111122212211222211112211122221122121221111122111212222111111111111111111111111", "positions_angstrom": [[9.705, 2.914, 5.21], [5.353, 4.503, 6.621], [2.316, 9.972, 5.735], [6.403, 2.777, 10.005], [0.91, 6.389, 7.551], [6.388, 6.528, 11.313], [4.968, 9.298, 11.191], [0.956, 6.766, 5.951], [0.666, 4.788, 13.499], [6.154, 0.969, 7.816], [7.594, 1.298, 5.648], [10.492, 2.656, 8.36], [0.578, 3.699, 7.265], [9.486, 8.532, 9.23], [5.972, 3.178, 14.629], [1.904, 7.142, 10.133], [0.968, 9.557, 10.499], [9.18, 1.547, 5.987], [5.538, 10.116, 9.918], [6.654, 5.392, 6.242], [0.379, 4.589, 11.912], [2.014, 8.491, 11.044], [1.204, 1.643, 8.738], [8.542, 9.62, 11.95], [6.593, 6.047, 12.847], [7.475, 3.291, 13.983], [9.747, 5.98, 9.808], [7.882, 5.614, 7.247], [3.874, 9.891, 6.271], [2.011, 6.292, 8.736], [0.488, 6.371, 13.776], [5.942, 5.14, 10.58], [5.508, 2.968, 6.104], [2.363, 2.692, 11.02], [10.183, 0.298, 5.637], [0.75, 9.684, 6.2], [4.953, 0.424, 5.569], [8.712, 7.178, 9.366], [9.308, 1.839, 7.585], [2.517, 2.748, 9.466], [9.517, 0.482, 9.863], [5.878, 2.035, 15.762], [0.666, 5.363, 5.128], [6.073, 1.426, 6.251], [3.725, 6.947, 6.434], [9.153, 5.271, 6.402], [5.13, 4.514, 8.242], [2.283, 4.553, 9.083], [9.768, 4.61, 10.714], [10.303, 4.247, 5.944], [4.221, 5.457, 5.976], [9.978, 3.381, 9.703], [10.477, 9.788, 9.254], [10.324, 1.078, 12.44], [6.304, 4.183, 9.262], [3.804, 10.355, 7.835], [8.368, 4.426, 11.49], [2.442, 7.147, 5.498], [4.506, 8.368, 6.196], [0.769, 9.697, 7.833], [0.193, 8.203, 5.734], [1.395, 7.651, 14.071], [5.58, 10.044, 12.48], [7.91, 7.113, 7.897], [4.909, 0.551, 8.785], [2.036, 4.244, 14.106], [7.689, 4.542, 8.468], [3.957, 1.934, 9.121], [3.37, 6.848, 8.03], [3.38, 9.342, 11.034], [7.649, 7.185, 10.583], [9.156, 0.557, 11.44], [0.879, 6.357, 23.349], [0.871, 2.355, 21.781], [0.879, 4.88, 21.965], [4.377, 1.103, 23.361], [7.853, 3.751, 17.911], [9.53, 10.178, 18.633], [2.629, 5.207, 23.781], [0.767, 4.441, 19.464], [9.255, 10.042, 16.519], [6.067, 9.635, 16.58], [6.127, 3.767, 22.255], [6.129, -0.045, 23.787], [0.876, 1.1, 23.361], [7.875, 10.134, 21.967], [7.683, 0.805, 18.346], [2.538, 3.636, 20.1], [0.379, 8.446, 17.813], [7.897, 0.431, 14.374], [9.42, 7.674, 16.323], [4.298, 2.87, 19.569], [7.878, 6.356, 23.352], [4.374, 7.604, 21.773], [0.877, 10.135, 21.959], [9.378, 4.228, 16.451], [2.626, 2.397, 23.735], [7.872, 2.357, 21.775], [4.497, 4.072, 17.964], [8.11, 2.414, 19.656], [6.13, 7.646, 23.729], [7.877, 1.105, 23.359], [4.378, 10.132, 21.972], [2.627, 3.765, 22.259], [9.517, 3.718, 20.169], [6.459, 8.758, 20.012], [2.716, 7.382, 15.014], [5.405, 6.865, 16.571], [6.127, 9.018, 22.257], [9.626, 9.021, 22.245], [2.778, 10.159, 18.37], [6.24, 4.914, 17.514], [9.562, 1.081, 19.932], [4.378, 6.351, 23.356], [2.621, 7.649, 23.726], [9.62, 2.401, 23.737], [7.873, 7.606, 21.766], [0.936, 7.608, 19.553], [1.879, 6.034, 18.881], [9.628, 5.212, 23.779], [4.377, 4.88, 21.966], [0.451, 3.793, 17.649], [9.628, 7.652, 23.716], [6.018, 8.293, 18.194], [4.374, 2.353, 21.776], [2.626, 9.018, 22.251], [2.304, 9.077, 19.973], [7.909, 5.785, 16.261], [6.557, 6.307, 18.919], [5.529, 8.178, 14.302], [8.175, 7.154, 19.833], [9.629, -0.043, 23.777], [6.128, 5.205, 23.78], [9.884, 6.161, 19.647], [3.958, 1.116, 18.805], [6.578, 6.513, 14.79], [2.623, -0.045, 23.78], [8.108, 7.888, 14.692], [7.877, 4.884, 21.964], [0.88, 7.606, 21.762], [6.124, 2.398, 23.73], [9.626, 3.769, 22.26], [6.198, 3.3, 20.073], [9.587, 8.74, 20.114], [9.96, 4.036, 14.376], [8.174, 8.142, 17.971], [0.412, 8.628, 14.955], [0.662, 1.442, 14.777], [2.652, 2.087, 13.098], [5.128, 2.977, 13.256], [0.923, 0.459, 17.952], [7.254, 9.376, 13.4], [6.808, 3.283, 11.89], [9.277, 2.06, 13.926], [0.727, -0.041, 15.953], [5.294, 7.705, 11.252], [2.443, 5.197, 16.445], [8.877, 2.249, 15.995], [4.226, 8.578, 15.793], [1.798, 8.259, 12.641], [7.354, 0.786, 16.372], [5.688, 4.613, 15.387], [8.026, 1.674, 11.939], [2.788, 10.058, 16.172], [4.025, 8.594, 17.897], [-0.038, 6.027, 16.394]]}, "run_times": ["melt and quench of 2 cells with the learned potential PET-MAD, 64 runs (166 atoms): 2,000 to 5,212 s each on 4 vCPUs (AMD EPYC, Intel Xeon).", "r²SCAN relaxation, 128 runs (166 atoms): 101 to 847 s each on 16 vCPUs (AMD EPYC, Intel Xeon).", "HSE06 single point, 4 runs (166 atoms): 490 to 643 s each on 16 vCPUs (AMD EPYC)."]}